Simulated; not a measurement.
{"film": "amorphous In–Zn oxide (In:Zn = 1:1)", "defect": "one added H", "method": "Plane-wave PAW DFT in VASP 6.6.1, with the potentials In_d, Ga_d_GW, Zn, O and H, at 450 eV, in a periodic amorphous cell of about 72 metal atoms, made self-consistent at the one k-point (¼, ¼, ¼). Each run begins with a rough one in PBEsol, which in a charged cell gives a BRMIX warning, as it starts from neutral atoms. Every run is a single point at a structure that r²SCAN relaxed in our DFT code, in a cell that a learned potential had quenched. A defect's structure is a minimum from a search about one site. It needn't be the lowest there, nor its charge the stable one. The cell has one defect for about 100 O, and a uniform background cancels any charge. Its O are matched to the perfect film's by the least movement, which also names any vacant site, and a distance from the defect is from the nearest of that site and its H. The O K edge is the absorption of X-rays by one O's 1s electron, in the dipole approximation, as the mean of three polarisations. The cell is made self-consistent, without spin, with a whole 1s electron or half of one taken from that O and from the cell, in the meta-GGA r²SCAN or LAK. With that density held, the empty levels are found at four special k-points. A line's energy is its level, plus the cost in total energy of the whole hole in the same functional, plus one constant for each method, which puts crystalline ZnO's highest peak at 537.6 eV, the median of seven published spectra, which span 1.1 eV. Lines are Gaussians, 1 eV wide at half height, and there are no vibrations or excitations of a second electron. Everything is for 528 to 548 eV. The edge is where the cross-section first reaches 0.25 Mb, the mean energy is weighted by it, and a peak is a maximum that stands out by 3% of the highest. An initial-state shift is the depth of r²SCAN's 1s level with no hole, less the mean in the perfect cell. For that, the levels of the half of the atoms that lie furthest from the defect are aligned with the perfect cell's. The O is the hydroxyl's, or at a vacancy the one within 4 Å whose level the vacancy changes most, up or down. It's compared with the O at the same site of the perfect film. A film's spectrum would be the mean over all its O. The initial-state shifts aren't corrected for the charged defect's periodic images or background. In, Ga and Zn count as bonded to O within 2.65, 2.35 and 2.5 Å, and to H within 2.45, 2.2 and 2.25, and H to O within 1.3.", "film's_making": "The film is modelled by 7 cubic, periodic and stoichiometric cells of 162 atoms, with no surface and no hydrogen of their own. A learned potential cooled each from a melt, at 10 K/ps from 1,900 to 700 K, at no pressure. 5 more of this film's cells were dropped for beginning to crystallise. r²SCAN relaxed the cells to zero pressure, though a cube keeps a shear stress of about 1 GPa, and aged them: it put a vacancy (neutral, and +2) or a proton at each O, or a hydride beside each metal atom, relaxed, undid that and relaxed again, and kept any form that was over 0.04 eV lower with no O–O or metal–metal bond. A wider search can still find lower ones. A sputtered or ALD film isn't made so, and its structure may differ.", "known_errors": "At three sites in r²SCAN with a whole hole, a 3×3×3 mesh in place of the four k-points changed the cross-section by 1% on average, and moved the edge and peaks by at most 0.1 eV, though a faint peak can come or go. No larger cell was tried, and no second code has repeated a spectrum.", "lab_check": "Six measured peaks of crystalline β-Ga₂O₃, In₂O₃ and Mg(OH)₂ were compared with our nearest ones. On the scale that we had fixed beforehand, from the highest peaks of ZnO and MgO, r²SCAN's with a whole hole were 1.0 eV off on average, or 30% of the peaks' spacing, which misses our bar of 15%. That matched different peaks of MgO, so after seeing the spectra we set the scale here on ZnO alone. On it the miss is 0.5 eV (15%) with a whole hole in either functional, which is no fresh test. Half a hole does as well on the oxides, but gives no separate first peak in the hydroxide. The heights weren't checked, and we found no measured spectrum of a film like these or of a defect.", "series": "O K edges: added H atoms in amorphous In–Zn oxide (In:Zn = 1:1)", "cell": {"name": "cell 1, site 87", "atoms_with_no_defect": "In36 Zn36 O90", "side_Å": 12.82, "film's_density_g/cm³": 6.32}, "charge": "+1", "hydrogen_is": "a hydroxyl", "atoms_within_4_Å_of_the_defect_or_described_below,_by_their_numbers_in_this_cell,_xyz_in_Å": "H 162: 0.00 0.00 0.00; O 84: 0.45 -0.44 -0.74; O 109: -0.48 1.41 1.81; Zn 63: -1.17 -1.16 -1.82; Zn 56: -0.33 2.58 0.23; Zn 50: 1.30 0.89 -2.09; Zn 66: 2.29 -1.34 0.13; O 73: -1.26 1.99 -1.31; Zn 67: 1.11 0.39 2.44; O 87: -1.77 -1.26 1.68; Zn 69: -2.29 0.58 1.87; O 86: 2.71 0.09 1.42; O 80: -2.22 -2.44 -0.87; O 81: 1.59 3.04 0.03; O 88: 3.11 1.13 -1.31; O 126: 1.07 -1.44 3.11; O 150: -3.63 0.40 0.29; O 77: 0.00 -2.74 -2.45; Zn 51: 0.32 -3.60 -0.77; In 25: -0.65 -2.59 2.68; O 103: 0.52 -3.62 1.10; O 158: 1.07 -0.22 -3.68; O 111: 3.05 -1.82 -1.59; Zn 52: 1.72 -1.90 -2.99", "about_this_form": ["This form is a minimum in r²SCAN, but not in HSE06. Relaxing it in HSE06 in our DFT code led to another structure, with a move of 0.7 Å and a formation energy about 0.1 eV lower. All values here, HSE06's included, are at r²SCAN's structure.", "The film doesn't go back once this defect is undone, so its changes include a lasting rearrangement."], "O": "atom 84", "is": "a hydroxyl's O", "neighbours_(and_how_many_O_each_metal_has)": "Zn at 2.08 Å (4 O), Zn at 2.08 Å (4 O), Zn at 2.23 Å (4 O); H at 0.971 Å", "from_the_defect_Å": 0.97, "in_the_perfect_film": "Zn at 1.93 Å (4 O), Zn at 1.94 Å (4 O), Zn at 1.97 Å (4 O)", "moved_from_there_Å": 0.21, "initial-state_shift_in_r²SCAN_eV": 1.28, "of_which_the_change_from_the_perfect_film_eV": 1.63, "absorption_in_the_perfect_film": {"cross-section_in_Mb_at_every_0.5_eV_from_528_eV": {"r²SCAN, whole hole": "0.00 0.00 0.00 0.00 0.01 0.04 0.10 0.22 0.46 0.79 1.08 1.08 0.95 0.90 0.78 0.68 0.59 0.55 0.54 0.55 0.56 0.53 0.49 0.45 0.42 0.42 0.45 0.48 0.52 0.52 0.50 0.46 0.42 0.41 0.43 0.42 0.38 0.35 0.35 0.37 0.40", "r²SCAN, half a hole": "0.00 0.00 0.00 0.02 0.04 0.08 0.14 0.25 0.44 0.73 1.00 1.11 1.14 1.08 0.96 0.79 0.69 0.68 0.72 0.75 0.73 0.67 0.59 0.52 0.50 0.50 0.53 0.58 0.60 0.62 0.60 0.54 0.51 0.52 0.52 0.48 0.43 0.40 0.40 0.42 0.46", "LAK, whole hole": "0.00 0.00 0.00 0.00 0.02 0.05 0.12 0.26 0.53 0.88 1.12 1.02 0.87 0.82 0.72 0.65 0.57 0.54 0.53 0.53 0.53 0.52 0.48 0.44 0.40 0.40 0.43 0.46 0.50 0.51 0.49 0.46 0.42 0.41 0.42 0.41 0.37 0.34 0.34 0.36 0.39"}, "peaks_in_eV_(and_Mb)": {"r²SCAN, whole hole": "533.2 (1.12), 542.2 (0.53)", "r²SCAN, half a hole": "533.9 (1.14), 537.5 (0.75), 542.6 (0.62)", "LAK, whole hole": "533.1 (1.13), 542.3 (0.51)"}, "edge_eV": {"r²SCAN, whole hole": 531.58, "r²SCAN, half a hole": 531.5, "LAK, whole hole": 531.49}, "mean_energy_eV": {"r²SCAN, whole hole": 538.45, "r²SCAN, half a hole": 538.57, "LAK, whole hole": 538.39}}, "absorption_with_the_defect": {"cross-section_in_Mb_at_every_0.5_eV_from_528_eV": {"r²SCAN, whole hole": "0.00 0.00 0.00 0.00 0.00 0.00 0.00 0.00 0.01 0.04 0.10 0.22 0.44 0.90 1.49 1.69 1.35 1.16 1.12 0.90 0.67 0.57 0.56 0.54 0.53 0.51 0.51 0.53 0.52 0.51 0.55 0.56 0.53 0.47 0.40 0.39 0.41 0.39 0.35 0.36 0.36", "r²SCAN, half a hole": "0.00 0.00 0.00 0.00 0.00 0.00 0.00 0.01 0.02 0.05 0.09 0.17 0.34 0.66 1.06 1.21 1.16 1.20 1.25 1.14 0.94 0.80 0.77 0.78 0.72 0.68 0.70 0.68 0.66 0.69 0.71 0.70 0.64 0.54 0.48 0.50 0.50 0.45 0.43 0.44 0.41", "LAK, whole hole": "0.00 0.00 0.00 0.00 0.00 0.00 0.00 0.00 0.01 0.05 0.12 0.23 0.44 0.92 1.56 1.79 1.38 1.10 1.03 0.84 0.64 0.54 0.54 0.53 0.51 0.49 0.49 0.51 0.51 0.49 0.51 0.55 0.53 0.48 0.41 0.38 0.40 0.39 0.35 0.34 0.35"}, "peaks_in_eV_(and_Mb)": {"r²SCAN, whole hole": "535.4 (1.71), 543.3 (0.56)", "r²SCAN, half a hole": "535.5 (1.21), 536.9 (1.25), 543.1 (0.71)", "LAK, whole hole": "535.4 (1.81), 543.5 (0.55)"}, "edge_eV": {"r²SCAN, whole hole": 533.6, "r²SCAN, half a hole": 533.79, "LAK, whole hole": 533.57}, "mean_energy_eV": {"r²SCAN, whole hole": 539.2, "r²SCAN, half a hole": 539.79, "LAK, whole hole": 539.14}}, "change_from_the_perfect_film_eV": {"edge": {"r²SCAN, whole hole": 2.02, "r²SCAN, half a hole": 2.29, "LAK, whole hole": 2.08}, "mean energy": {"r²SCAN, whole hole": 0.75, "r²SCAN, half a hole": 1.22, "LAK, whole hole": 0.75}}, "run_times": ["r²SCAN ground state, with core levels and field gradients, in VASP, 2 runs (162 to 163 atoms): 546 to 769 s each on 16 vCPUs (AMD EPYC, Intel Xeon).", "r²SCAN single point with a core hole, and its absorption at that density, in VASP, 2 runs (162 to 163 atoms): 1,310 to 2,552 s each on 16 vCPUs (AMD EPYC, Intel Xeon).", "r²SCAN single point with half a core hole, and its absorption at that density, in VASP, 2 runs (162 to 163 atoms): 1,723 to 2,443 s each on 16 vCPUs (AMD EPYC).", "LAK single point with a core hole, and its absorption at that density, in VASP, 2 runs (162 to 163 atoms): 1,741 to 3,115 s each on 16 vCPUs (AMD EPYC, Intel Xeon).", "LAK ground state, with core levels and field gradients, in VASP, 2 runs (162 to 163 atoms): 934 to 1,183 s each on 16 vCPUs (AMD EPYC)."]}